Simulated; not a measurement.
{"formula": "Na4Al3Ge3O12Cl", "space_group": "P-43n", "property": "large polarons", "method": {"name": "r²SCAN, by Fröhlich's model and Feynman's solution of it, from the band masses, the Born charges and the vibrations at Γ", "program": "dft", "known_error": "In our tests on six simple semiconductors and halides, the electrons' coupling lay within 20% of the value that follows from measurements in five (listed by Devreese, arXiv:cond-mat/0004497) and was half of it in CuCl (whose measured phonon we took from memory), and holes, edges of d or f bands and compounds of Pb, Bi or Po weren't tested."}, "notes": ["Masses are in electron masses, at the polar phonons' energy from each band edge, and α is the Fröhlich coupling. The model leaves out short-range forces, which can trap a carrier whatever its α.", "The remaining notes are on the crystal's structure and ground state.", "The gap in r²SCAN is typically 20 to 30% too narrow, by our tests."], "values": {"electron_frohlich_coupling": 2.67, "electron_polaron_binding_meV": 151, "electron_polaron_mass_m_e": 0.84, "hole_frohlich_coupling": 15.1, "hole_polaron_binding_meV": null, "hole_polaron_mass_m_e": null, "mean_longitudinal_polar_phonon_meV": 54}, "structure": {"cell": {"a": 9.031}, "sites": [["Na", "8e", 0.1729, 0.1729, 0.1729], ["Al", "6c", 0.25, 0.5, 0], ["Ge", "6d", 0.25, 0, 0.5], ["O", "24i", 0.0746, 0.3572, 0.6434], ["Cl", "2a", 0, 0, 0]], "relaxed_in": "r²SCAN", "starting_structure": "a measured one from the Crystallography Open Database"}, "ground_state": {"method": "r²SCAN", "program": "dft", "energy_above_hull_meV_per_atom": 0, "magnetic_order": "none"}, "notes_on_the_results": {"notes": ["ε∞ is 2.33 and ε₀ is 4.99, and 1/ε∞ − 1/ε₀, as a mean over directions, is 0.228. The longitudinal polar modes that screen most lie between 14 and 115 meV. One mean stands for them only roughly.", "Electrons, at Γ: the conductivity mass is 0.49, and α uses ⟨√m⟩² = 0.48. Summed over the polar modes, α is 2.67, and with a mean phonon of 54 meV the length √(ħ/2mω) is 12.1 Å. The polaron is bound by 151 meV, and its mass is 0.84.", "Holes, at Γ: the conductivity mass is 23, and α uses ⟨√m⟩² = 15, over 3 bands. Summed over the polar modes, α is 15.06, and with a mean phonon of 54 meV the length √(ħ/2mω) is 2.1 Å. The polaron is bound by 1460 meV, and its mass is 19000. The bands' mixing, which is left out, would make the polaron heavier. By direction and band, the masses run from about 4.5 to 37 or more, so one mass stands for them only roughly. The polaron's binding and mass count as no value, since so strongly coupled a carrier may well trap itself and hop, which a large polaron's model doesn't describe. Many carriers would lie further from the edge than the band was followed, so the conductivity mass and the polaron's mass are rough.", "Each band within 0.12 eV of an edge is calculated out to 0.4 Å⁻¹ from it, and interpolated smoothly between the calculated directions. The conductivity mass is from the carriers' mean squared speed in those bands, by Boltzmann's weights. Their kT is set to two fifths of the phonons' energy, so that a parabolic band's current would be carried at that energy.", "For the coupling and the range of masses, a band is taken as a parabola in each direction, which understates α and the polaron's mass where it flattens further out. Where it doesn't reach the phonons' energy, the parabola is fitted where it comes nearest to that, and is rough. In the coupling, a split-off band counts by its Boltzmann factor at 300 K, or is left out if it's over 0.04 eV away and flat in some direction. A polaron's mass is the conductivity mass times the factor that Feynman's whole solution gives for the ellipsoid that best fits its band."]}, "run_times": {"this_property": ["r²SCAN DFPT Γ-point phonons, permittivity and Born charges with their ground state (46 atoms, 3×3×3 k-mesh, further k-points of its own for the field's response): 4.1 min on 16 vCPUs (Intel Xeon).", "r²SCAN single point with band energies (46 atoms, 3×3×3 k-mesh, bands at 49 k-points): 79 s on 16 vCPUs (Intel Xeon).", "Together these used 87 vCPU-minutes."]}}